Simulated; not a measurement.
{"formula": "Ge2ON2", "space_group": "Cmc2_1", "property": "phonon spectrum", "method": {"name": "harmonic phonons by finite displacements in r²SCAN", "program": "Our DFT code for the forces and phonopy 4.13 for the interpolation, with our own scripts for the force constants and sums", "known_error": "In our tests of r²SCAN on insulators without moments, the highest optical frequency at Γ, without any longitudinal shift, was typically 1.3% from the measured one (91 crystals) and the entropy at 298 K 1.2% (62), with nine in ten within about 6 and 4%, but one soft polar mode was 30% too low."}, "notes": ["The force constants are from frozen waves at 9 distinct wavevectors, on a superlattice that is at least 10 Å across.", "The LO–TO splitting is from Born charges and ε∞ found by perturbation theory in our DFT code with r²SCAN.", "The optical frequencies at Γ are without the shift of the longitudinal modes.", "The sums over the modes are given whether or not the crystal survives to each temperature, and leave out anharmonicity and thermal expansion.", "An instability between the calculated wavevectors could be missed, as could a weak one to a uniform strain.", "The Debye temperature is that of a Debye spectrum with the same mean frequency, and can lie far from the usual one, which rests on the sound waves.", "The dispersion's lines are in the reciprocal axes of the conventional cell, and run from Γ up to the wave that doubles the primitive cell. A point with * is interpolated, which is least sure for the lowest branches, and can make a real mode imaginary. At ζ = 0 the longitudinal modes have their shift for that direction.", "Wavevectors q are in the reciprocal axes of the conventional cell.", "The remaining notes are on the crystal's structure and ground state.", "The gap in r²SCAN is typically 20 to 30% too narrow, by our tests."], "caution": "The crystal's structure or ground state is in some doubt; see the notes after the results.", "structure": {"cell": {"a": 9.33, "b": 5.775, "c": 5.124}, "sites": [["Ge", "8b", 0.1751, 0.1542, 0], ["O", "4a", 0, 0.2404, 0.0817], ["N", "8b", 0.2083, 0.1283, 0.6508]], "relaxed_in": "r²SCAN", "starting_structure": "a measured one from the Crystallography Open Database"}, "values": {"has_imaginary_modes": false, "highest_frequency_cm-1": 961, "optical_frequencies_at_gamma_cm-1": [144, 153, 179, 211, 242, 249, 252, 253, 277, 299, 338, 350, 375, 378, 419, 483, 483, 760, 761, 786, 806, 817, 831, 853, 872, 909, 913], "highest_longitudinal_frequency_at_gamma_cm-1": 961, "frequencies_at_zone_boundary_cm-1": {"q = (1, 0, 0)": [49, 66, 158, 177, 182, 188, 203, 219, 235, 253, 271, 291, 293, 304, 321, 396, 406, 417, 470, 507, 759, 783, 814, 819, 826, 846, 882, 888, 899, 956], "q = (1/2, 1/2, 0)": [73, 121, 132, 151, 181, 188, 203, 212, 257, 264, 271, 282, 303, 305, 338, 347, 413, 417, 488, 491, 766, 782, 802, 810, 850, 863, 870, 876, 920, 939], "q = (0, 0, 1/2)": [96, 96, 118, 118, 164, 164, 182, 182, 229, 229, 304, 304, 326, 326, 346, 346, 414, 414, 489, 489, 783, 783, 801, 801, 829, 829, 895, 895, 907, 907], "q = (1/2, 1/2, 1/2)": [101, 101, 164, 164, 188, 188, 213, 213, 223, 223, 280, 280, 294, 294, 365, 365, 409, 409, 498, 498, 794, 794, 803, 803, 827, 827, 893, 893, 915, 915], "q = (1, 0, 1/2)": [129, 129, 151, 151, 188, 188, 203, 203, 223, 223, 266, 266, 322, 322, 337, 337, 435, 435, 498, 498, 796, 796, 796, 796, 824, 824, 894, 894, 919, 919]}, "dispersion_cm-1": {"(ζ, 0, 0)": {"ζ = 0": [0, 0, 0, 144, 153, 179, 211, 242, 249, 252, 253, 277, 299, 338, 364, 378, 410, 419, 483, 483, 761, 786, 806, 817, 817, 831, 872, 897, 913, 961], "ζ = 1/2*": [37, 47, 108, 116, 158, 207, 217, 233, 237, 254, 259, 277, 306, 317, 345, 387, 413, 414, 478, 498, 760, 784, 815, 817, 818, 837, 872, 898, 906, 958], "ζ = 1": [49, 66, 158, 177, 182, 188, 203, 219, 235, 253, 271, 291, 293, 304, 321, 396, 406, 417, 470, 507, 759, 783, 814, 819, 826, 846, 882, 888, 899, 956]}, "(0, ζ, 0)": {"ζ = 0": [0, 0, 0, 144, 153, 182, 211, 242, 249, 252, 264, 277, 314, 338, 350, 375, 378, 425, 483, 494, 760, 761, 806, 817, 831, 853, 872, 909, 913, 926], "ζ = 1/2*": [99, 128, 147, 152, 164, 176, 213, 222, 228, 265, 272, 291, 313, 320, 333, 335, 396, 424, 478, 503, 768, 782, 800, 814, 843, 865, 870, 885, 914, 936], "ζ = 1": [49, 66, 158, 177, 182, 188, 203, 219, 235, 253, 271, 291, 293, 304, 321, 396, 406, 417, 470, 507, 759, 783, 814, 819, 826, 846, 882, 888, 899, 956]}, "(0, 0, ζ)": {"ζ = 0": [0, 0, 0, 145, 153, 179, 211, 249, 252, 253, 262, 277, 299, 349, 350, 375, 378, 419, 483, 488, 760, 786, 806, 812, 831, 853, 872, 909, 913, 915], "ζ = 1/4": [47, 72, 110, 137, 143, 174, 209, 213, 215, 247, 274, 299, 306, 344, 346, 391, 397, 398, 487, 488, 765, 791, 804, 809, 824, 845, 879, 908, 910, 910], "ζ = 1/2": [96, 96, 118, 118, 164, 164, 182, 182, 229, 229, 304, 304, 326, 326, 346, 346, 414, 414, 489, 489, 783, 783, 801, 801, 829, 829, 895, 895, 907, 907]}}, "density_of_states": {"bin_width_cm-1": 50, "percent_of_modes": [0, 3, 7, 10, 11, 8, 8, 5, 6, 5, 1, 0, 0, 0, 0, 8, 12, 8, 6, 0]}, "mean_frequency_cm-1": 463, "mean_frequency_by_element_cm-1": {"Ge": 295, "O": 465, "N": 630}, "debye_temperature_of_the_mean_frequency_K": 888, "widest_gap_cm-1": 250, "branch_groups": [{"branches": 18, "range_cm-1": [0, 436], "kinetic_energy_percent": {"Ge": 58, "N": 25, "O": 18}}, {"branches": 2, "range_cm-1": [470, 509], "kinetic_energy_percent": {"O": 50, "Ge": 43}}, {"branches": 10, "range_cm-1": [759, 961], "kinetic_energy_percent": {"N": 74, "O": 18}}], "zero_point_energy_meV_per_atom": 86.1, "vibrational_free_energy_meV_per_atom": {"50 K": 86, "100 K": 85, "200 K": 78, "298 K": 64, "600 K": -9, "1000 K": -158}, "vibrational_entropy_J_per_K_mol_atoms": {"50 K": 0.8, "100 K": 3.6, "200 K": 10.2, "298 K": 16.1, "600 K": 29.7, "1000 K": 41.5}, "isochoric_heat_capacity_J_per_K_mol_atoms": {"50 K": 2.0, "100 K": 6.5, "200 K": 12.8, "298 K": 16.6, "600 K": 21.9, "1000 K": 23.7}, "isochoric_specific_heat_at_298_K_J_per_g_K": 0.44, "mean_on_site_force_constant_N_per_m": {"Ge": 517, "O": 287, "N": 390}, "rms_displacement_along_one_axis_at_298_K_Å": {"Ge": 0.063, "O": 0.096, "N": 0.078}, "rms_displacement_along_one_axis_at_0_K_Å": {"Ge": 0.034, "O": 0.06, "N": 0.053}, "rms_displacement_by_axis_at_298_K_Å": {"Ge": {"a": 0.069, "b": 0.061, "c": 0.059}, "O": {"a": 0.07, "b": 0.103, "c": 0.109}, "N": {"a": 0.094, "b": 0.071, "c": 0.066}}}, "ground_state": {"method": "r²SCAN", "program": "our DFT code", "energy_above_hull_meV_per_atom": 4, "magnetic_order": "none"}, "notes_on_the_results": {"notes": ["The zone's boundary is listed only where a wave doubles the cell. The softest mode there has 75% of its kinetic energy on Ge and 23% on N, and moves the atoms mostly along b. N moves furthest.", "The remaining notes are on the crystal's structure and ground state.", "Only estimates put some other structures of this formula higher, so one may still be lower. They rest partly on a stored DFT result in VASP's r²SCAN, shifted by a fit to the scale of our DFT code's r²SCAN, and partly on structures that a learned potential relaxed, and DFT didn't."]}, "run_times": {"this_property": ["Our DFT code, r²SCAN single point, 17 runs (10 atoms, 128 k-points): 9 to 17 s each on 4 vCPUs (AMD EPYC), summing to 4.2 min.", "Our DFT code, r²SCAN single point, 24 runs (20 atoms, 64 k-points): 8 to 12 s each on 16 vCPUs (AMD EPYC), summing to 4.0 min.", "Our DFT code, r²SCAN single point, 61 runs: from 7 s (20 atoms, 64 k-points) to 23 s (40 atoms, 32 k-points) on 16 vCPUs, summing to 15 min.", "Our DFT code, r²SCAN DFPT permittivity and Born charges with their ground state (10 atoms, 72 k-points, further k-points of its own for the field's response): 17 s on 16 vCPUs (Intel Xeon).", "phonopy, phonon spectrum and thermal properties from given force constants (10 atoms): 3 s on 4 vCPUs (AMD EPYC).", "phonopy, phonon density of states from given force constants (10 atoms): 2 s on 4 vCPUs (AMD EPYC).", "phonopy, phonon dispersion from given force constants (10 atoms): 2 s on 4 vCPUs (AMD EPYC).", "Together these used 5.3 vCPU-hours."]}}